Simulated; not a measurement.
{"formula": "NbP2S6", "space_group": "P1", "property": "band gap", "method": {"name": "HSE06, without phonons or spin–orbit coupling", "program": "dft", "known_error": "In our one test on a magnet of a 4d or 5d metal HSE06's gap was about 2 eV wider than the measured one, and in 44 magnetic insulators of 3d metals it missed by 0.7 eV on average."}, "notes": ["HSE06's band edges were sought on its k-mesh, at points where the ground state's bands lie at or near their edges, and where its own levels pointed to a narrower gap. So a place that symmetry doesn't fix is usually taken from those bands, and is only rough.", "An atomic sphere holds only a third to three quarters of a 4d or 5d ion's spin.", "Coordinates of k are in the reciprocal axes of the conventional cell.", "The remaining notes are on the crystal's structure and ground state.", "r²SCAN+rVV10 can choose the wrong magnetic order, or give one to a crystal that really has none."], "caution": "Some of these results are doubtful; see the notes after them.", "structure": {"cell": {"a": 5.988, "b": 6.06, "c": 7.207, "alpha": 65.69, "beta": 65.79, "gamma": 60.43}, "sites": [["Nb", "1a", 0, 0, 0], ["P", "1a", 0.6274, 0.5848, 0.1709], ["P", "1a", 0.7315, 0.6981, 0.8272], ["S", "1a", 0.0767, 0.3885, 0.7439], ["S", "1a", 0.2592, 0.868, 0.252], ["S", "1a", 0.4226, 0.7434, 0.7506], ["S", "1a", 0.6164, 0.2216, 0.2549], ["S", "1a", 0.7933, 0.033, 0.7456], ["S", "1a", 0.9172, 0.5774, 0.2479]], "relaxed_in": "r²SCAN+rVV10", "starting_structure": "a calculated one from the Alexandria database"}, "values": {"band_gap_eV": 1.31, "gap_type": "direct", "valence_top_at": "near k = (0.62, 0.22, 0.18)", "conduction_bottom_at": "near k = (0.62, 0.22, 0.18)", "least_direct_gap_eV": 1.31, "sizes_of_the_largest_moments_within_atomic_spheres_μB": {"Nb": 0.6}}, "ground_state": {"method": "r²SCAN+rVV10", "program": "dft", "energy_above_hull_meV_per_atom": 39, "band_gap_eV": 0.49, "magnetic_order": "ferromagnetic", "kind_of_order_is_decided_in_this_method": false}, "notes_on_the_results": {"notes": ["Both edges belong to the majority spin.", "HSE06 can hold up moments and open a false gap in a compound of a 4d or 5d metal that is really a metal, as many ruthenates and molybdates are.", "The remaining notes are on the crystal's structure and ground state.", "The crystal's relaxation began in space group R3 with 9 atoms in the primitive cell, and didn't keep that symmetry.", "The magnetic order is undecided, since the lowest states are too close to rank with confidence."]}, "run_times": {"this_property": ["HSE06 single point with band energies (9 atoms, 48 k-points, bands at 11 k-points, spin-polarised): 36 s on 16 vCPUs (AMD EPYC)."]}}